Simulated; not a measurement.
{"formula": "Sr3ScP3", "space_group": "P2_1/c", "property": "point defect", "of": {"defect": "S on P's site", "site": ["P", "4e", 0.3805, 0.0766, 0.6636]}, "method": {"name": "HSE06 supercell at one k-point, with the atoms held where r²SCAN+rVV10 left them after a search in PBEsol, and corrected for its size", "program": "VASP 6.6.1, with our DFT code for the band gap and the permittivities, and pydefect 0.10.1 for the correction"}, "notes": ["Only the nearest neighbours are listed, so longer bonds may be left out.", "The remaining notes are on the crystal's structure and ground state.", "The gap in r²SCAN+rVV10 is typically 20 to 30% too narrow, by our tests."], "caution": "Some of these results are doubtful; see the notes after them.", "values": {"host_band_gap_eV": 2.35, "stable_charges": [1, 0], "further_charges_may_be_stable": true, "transition_levels": [{"charges": "+1/0", "above_valence_band_eV": null, "below_conduction_band_eV": null}]}, "structure": {"cell": {"a": 8.717, "b": 7.664, "c": 12.157, "beta": 96.72}, "sites": [["Sr", "4e", 0.0901, 0.1666, 0.1269], ["Sr", "4e", 0.3125, 0.7356, 0.79], ["Sr", "4e", 0.4008, 0.2336, 0.9201], ["Sc", "4e", 0.1716, 0.5882, 0.0486], ["P", "4e", 0.0842, 0.0584, 0.3644], ["P", "4e", 0.2584, 0.6068, 0.5131], ["P", "4e", 0.3805, 0.0766, 0.6636]], "relaxed_in": "r²SCAN+rVV10", "starting_structure": "a calculated one from the Alexandria database"}, "ground_state": {"method": "r²SCAN+rVV10", "program": "our DFT code", "energy_above_hull_meV_per_atom": 33, "magnetic_order": "none"}, "notes_on_the_results": {"notes": ["Charges from +1 to −1 were calculated, in a supercell of 56 atoms whose images lie 11.6 Å apart. There, at one mean-value k-point, away from Γ, VASP relaxed twelve defect structures with PBEsol, and then, with r²SCAN+rVV10, the best at each charge that the defect held. A relaxation stops, often at its first step in the second functional, once it is predicted to gain under 4 meV more in the first or 8 meV in the second, and that gain is counted. One that runs out of steps may have up to 50 meV left. The size correction (after Kumagai and Oba) uses a static permittivity of 13.9 to 14.9 by axis. Of three sites it is on the one that is lowest at a charge of +1, by 0.07 and 0.29 eV in PBEsol. Its other charges were started only there, and on another site its levels may differ.", "VASP then ran HSE06 on four of the defect's structures and on the perfect cell, with the atoms held. Those are the states that were stable in r²SCAN or might become so, and the hybrid hasn't tested any other charge. The valence-band top is the perfect cell's highest level, moved by r²SCAN's step from its k-point to the true top, and the gap of 2.3 eV is HSE06's by our DFT code.", "As the Fermi level rises through the gap, the defect's charge goes from +1 to 0. (+1/0) isn't settled: at a charge of 0, the study in r²SCAN, with self-interaction taken out, traps its electron, and the hybrid binds it less than that study does, and by under 0.6 eV if at all, on a structure from that study. It isn't known whether the defect can turn negative.", "Counting from the valence-band top, the study from r²SCAN+rVV10's energies, in the same gap, has (+1/0) at 1.98 eV. That study's energy at a charge of 0 isn't plain r²SCAN's, whose self-interaction tends to spread a carrier. The trapped electron's energy is taken from its orbital, as calculated in the same structure without that carrier.", "At a charge of +1, it has 1 Sc at 2.49 Å and 3 Sr at 2.92 to 3.24 Å, where P had 1 Sc at 2.50 Å and 3 Sr at 2.93 to 3.20 Å.", "With self-interaction taken out, the study in r²SCAN traps an electron 0.36 eV from the conduction-band bottom, at a charge of 0. Methods can differ by half an eV or more on such a carrier, even on one structure.", "At a charge of −1 the extra electrons spread widely from each of the search's usual starting structures that settled in PBEsol, whose conduction band lies too low. So four distorted starting structures were relaxed again at a k-point where that band lies 0.10 eV higher. None gave a settled structure with those electrons localised in the gap. A DX centre isn't ruled out.", "These further numbers aren't settled. A state at a charge of 0 isn't counted, since a carrier is bound less than in r²SCAN with its self-interaction taken out. If it is counted, then by HSE06's own states, at +1, 0 and −1, (+1/0) lies 0.26 eV below the conduction-band bottom.", "No starting structure put a second electron into the first one's distortion, so a state with two may lie lower than any here, which would deepen its level or add one.", "The remaining notes are on the crystal's structure and ground state.", "The crystal lies 33 meV per atom above another structure of this formula, one built by analogy with a form of Sr₃InP₃, in space group Pnma."], "on_the_method": {"known_error": "Twenty donors' levels were 0.13 eV from measured ones on average, but the eight deeper than 0.1 eV were 0.3 off and the worst 1.2."}}, "run_times": {"this_property": ["Our DFT code, r²SCAN single point (28 atoms, 18 k-points): 25 s on 4 vCPUs (Intel Xeon).", "Our DFT code, r²SCAN single point (28 atoms, 48 k-points): 15 s on 16 vCPUs (AMD EPYC).", "Our DFT code, r²SCAN single point with band energies, 4 runs (28 atoms): from 14 s (18 k-points, bands at 24 k-points) to 28 s (18 k-points, bands at 58 k-points) on 16 vCPUs, summing to 77 s.", "Our DFT code, HSE06 single point with band energies (28 atoms, 12 k-points, bands at 3 k-points): 4.4 min on 32 vCPUs (Intel Xeon).", "Our DFT code, r²SCAN DFPT Γ-point phonons, permittivity and Born charges with their ground state (28 atoms, 18 k-points, further k-points of its own for the field's response): 5.0 min on 16 vCPUs (Intel Xeon).", "pydefect, finite-size charge corrections, 20 runs: 2 to 3 s each on 4 vCPUs, summing to 46 s.", "Its runs, timed or not, include those on the perfect crystal, and the semilocal search for the defect's structures."]}}